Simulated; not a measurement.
{"film": "amorphous In–Ga–Zn oxide (In:Ga:Zn = 1:1:4)", "defect": "one added H", "method": "Plane-wave PAW DFT in VASP 6.6.1, with the potentials In_d, Ga_d_GW, Zn, O and H, at 450 eV, in a periodic amorphous cell of about 72 metal atoms, made self-consistent at the one k-point (¼, ¼, ¼). Each run begins with a rough one in PBEsol, which in a charged cell gives a BRMIX warning, as it starts from neutral atoms. Every run is a single point at a structure that r²SCAN relaxed in our DFT code, in a cell that a learned potential had quenched. A defect's structure is a minimum from a search about one site. It needn't be the lowest there, nor its charge the stable one. The cell has one defect for about 100 O, and a uniform background cancels any charge. Its O are matched to the perfect film's by the least movement, which also names any vacant site, and a distance from the defect is from the nearest of that site and its H. r²SCAN and LAK are meta-GGAs, and HSE06 is a screened hybrid. A quadrupole coupling, as NMR sees it, is C_Q = eQV_zz/h, where V_zz is the largest principal value in size of the electric field gradient at the nucleus, with the atoms at rest and no spin. η is that tensor's asymmetry, from 0 to 1, and near 1 the sign of C_Q means little. Q is 2.85783 for ²H, −25.58 for ¹⁷O, 772 for ¹¹⁵In, 107 for ⁷¹Ga and 122 for ⁶⁷Zn, in mb (Pyykkö, Mol. Phys. 116, 1328, 2018), the last good to 8%. The cores are frozen, so their polarisation is left out. The atoms described are any H, any hydroxyl's O, the nearest metal to any H on metal and, where electrons are trapped, the nearby metal or pair of metals whose spheres gain most s electrons in r²SCAN. Beside an H, those must also match the metals that hold the electrons in our DFT code. If that leaves no O or no metal, the most changed one is added, which is that within 4 Å whose 1s level the defect moves most, up or down. In, Ga and Zn count as bonded to O within 2.65, 2.35 and 2.5 Å, and to H within 2.45, 2.2 and 2.25, and H to O within 1.3.", "film's_making": "The film is modelled by 6 cubic, periodic and stoichiometric cells of 156 atoms, with no surface and no hydrogen of their own. A learned potential cooled each from a melt, at 10 K/ps from 1,900 to 700 K, at no pressure. 2 more of this film's cells were dropped for beginning to crystallise. r²SCAN relaxed the cells to zero pressure, though a cube keeps a shear stress of about 1 GPa, and aged them: it put a vacancy (neutral, and +2) or a proton at each O, or a hydride beside each metal atom, relaxed, undid that and relaxed again, and kept any form that was over 0.04 eV lower with no O–O or metal–metal bond. A wider search can still find lower ones. A sputtered or ALD film isn't made so, and its structure may differ.", "known_errors": "Against PySCF's r²SCAN with all electrons in 11 small molecules, the gradients at In, Ga and Zn were on average 10 to 12% too small with the usual potentials, and 2 to 4% with semicore ones, which free the next s and p shells. With either they were about 4% too small at O, and 3% too large at H. In four cells of amorphous InGaZnO₄, semicore potentials raised In's by 10%, Ga's by 9% and Zn's by 4%. No value here is corrected for that. In five defects' cells with the usual potentials, a cutoff of 600 eV or four k-points moved an element's in r²SCAN by under 1% on average. No larger cell was tried, and no second code has repeated a film.", "lab_check": "Against seven measured couplings of Zn, Ga and O in crystalline oxides and hydroxides, r²SCAN's median miss was 20%, which misses our bar of 15%, LAK's 20% and HSE06's 18%. r²SCAN's were 20 to 26% too small at three Ga, 43% at the one Zn, and up to 17% too large at three O. With semicore potentials, which we tried afterwards, its median miss was 18%. We found none at In or H, or in a film.", "series": "Quadrupole couplings: added H atoms in amorphous In–Ga–Zn oxide (In:Ga:Zn = 1:1:4)", "cell": {"name": "cell 4, site 125", "atoms_with_no_defect": "In12 Ga12 Zn48 O84", "side_Å": 12.52, "film's_density_g/cm³": 5.7}, "charge": "−1", "hydrogen_is": "H on metal", "atoms_within_4_Å_of_the_defect_or_described_below,_by_their_numbers_in_this_cell,_xyz_in_Å": "H 156: 0.00 0.00 0.00; Zn 69: 0.62 -0.09 -1.52; Zn 67: -0.14 -1.32 1.19; O 141: 1.54 1.50 1.25; O 94: -1.48 -2.09 -0.11; O 137: 2.47 -0.74 -1.00; O 79: -1.97 0.14 1.95; O 125: -2.49 1.12 -0.83; In 5: -1.82 1.97 1.02; Zn 65: -2.79 -0.78 -0.69; O 76: 1.18 1.69 -2.27; O 75: -0.26 -1.43 -2.75; O 99: 1.42 -2.63 1.19; In 8: 3.18 0.25 0.90; In 7: 1.45 3.00 -0.20; Ga 12: -0.93 -2.85 -1.67; O 132: -0.71 3.39 0.03; O 139: -0.15 -1.25 3.23; Zn 54: 2.10 -2.74 -0.64; Zn 43: -1.12 0.58 3.68; Zn 44: -2.39 1.77 -2.66", "about_this_form": ["This form came from a search for H on metal, which usually isn't the lowest at this charge: in r²SCAN a hydroxyl beside a metal–metal bond is often lower."], "nuclei": [{"nucleus": "²H of atom 156", "is": "an H on metal", "neighbours_(and_how_many_O_each_metal_has)": "Zn at 1.64 Å (3 O), Zn at 1.78 Å (4 O); nearest O at 2.49 and 2.57 Å", "C_Q_MHz": {"r²SCAN": 0.061, "LAK": 0.062, "HSE06": 0.063}, "η": {"r²SCAN": 0.38, "LAK": 0.38, "HSE06": 0.4}}, {"nucleus": "¹⁷O of atom 94", "is": "the most changed O within 4 Å", "neighbours_(and_how_many_O_each_metal_has)": "Ga at 1.82 Å (4 O), Zn at 1.94 Å (4 O), Zn at 2.02 Å (4 O)", "from_the_defect_Å": 2.57, "in_the_perfect_film": "Ga at 1.90 Å (4 O), Zn at 2.01 Å (4 O), Zn at 2.03 Å (5 O), Zn at 2.08 Å (4 O)", "moved_from_there_Å": 1.32, "in_the_perfect_film_in_r²SCAN": {"C_Q_MHz": -3.62, "η": 0.36}, "C_Q_MHz": {"r²SCAN": 4.75, "LAK": 4.51, "HSE06": 4.86}, "η": {"r²SCAN": 0.62, "LAK": 0.64, "HSE06": 0.61}}, {"nucleus": "⁶⁷Zn of atom 69", "is": "the nearest metal to an H on metal", "neighbours": "O at 2.00, 2.02 and 2.03 Å; H at 1.64 Å; nearest metal Zn at 3.08 Å", "from_the_defect_Å": 1.64, "in_the_perfect_film": "O at 1.95, 2.01, 2.02 and 2.02 Å; nearest metal Ga at 2.80 Å", "moved_from_there_Å": 0.2, "in_the_perfect_film_in_r²SCAN": {"C_Q_MHz": -19.5, "η": 0.76}, "C_Q_MHz": {"r²SCAN": 9.2, "LAK": 9.6, "HSE06": 9.5}, "η": {"r²SCAN": 0.75, "LAK": 0.79, "HSE06": 0.83}}], "other_atoms_within_4_Å": {"columns": "the atom (and its neighbours), its distance from the defect in Å, C_Q in MHz in the perfect film in r²SCAN, the same here in r²SCAN, LAK and HSE06, and η here in r²SCAN", "rows": ["Zn 67 (4 O and 1 H, was 5 O) 1.78 27.9 -16.8 -17.1 -17.1 0.90", "O 141 (In3, was In3Zn) 2.49 1.43 4.42 4.15 4.67 0.32", "O 137 (InZn3) 2.76 -2.14 -2.30 -2.21 -2.42 0.38", "O 79 (InGaZn2) 2.77 -2.15 -2.61 -2.52 -2.76 0.68", "O 125 (InZn3) 2.85 -1.90 -1.73 -1.64 -1.80 0.85", "In 5 (5 O) 2.87 201 271 269 282 0.57", "Zn 65 (4 O) 2.97 32.8 24.1 24.3 24.3 0.47", "O 76 (In2GaZn) 3.06 -2.92 -2.70 -2.61 -2.76 0.66", "O 75 (Ga2Zn) 3.11 3.72 4.79 4.54 4.92 0.07", "O 99 (Zn4) 3.22 1.64 1.28 1.25 1.30 0.40", "In 8 (5 O, was 6 O) 3.31 236 250 250 263 0.87", "In 7 (6 O) 3.34 184 272 267 287 0.93", "Ga 12 (4 O) 3.43 14.3 -18.0 -18.0 -18.9 0.08", "O 132 (In3Zn) 3.46 2.37 -2.45 -2.22 -2.64 0.89", "O 139 (InZn3) 3.47 -3.26 -4.00 -3.79 -4.21 0.74", "Zn 54 (4 O) 3.51 19.9 19.8 20.2 20.1 0.37", "Zn 43 (5 O) 3.89 -18.3 -17.4 -17.7 -17.9 0.54", "Zn 44 (4 O) 3.99 21.0 22.5 23.0 22.9 0.65"]}, "run_times": ["r²SCAN ground state, with core levels and field gradients, in VASP, 2 runs (156 to 157 atoms): 550 to 666 s each on 16 vCPUs (AMD EPYC, Intel Xeon).", "LAK ground state, with core levels and field gradients, in VASP (157 atoms): 717 s on 16 vCPUs (AMD EPYC).", "HSE06 ground state, with core levels and field gradients, in VASP (157 atoms): 2,619 s on 16 vCPUs (Intel Xeon)."]}